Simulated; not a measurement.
{"formula": "Mg3ZnO4", "space_group": "P4/mmm", "property": "point defect", "of": {"defect": "Cl on O's site", "site": ["O", "1d", 0.5, 0.5, 0.5]}, "method": {"name": "r²SCAN supercell at one k-point, searched from several starting structures in PBEsol, corrected for its size, and set against HSE06's band edges", "program": "VASP 6.6.1, with our DFT code for the band edges and the permittivity, and pydefect 0.10.1 for the correction", "known_error": "Twenty donors' levels were 0.15 eV from measured ones on average, but the seven deeper than 0.1 eV were 0.4 off and the worst 1.4; formation energies were 0.5 eV off for Schottky and Frenkel pairs, nearly all in halides, and a like calculation of neutral oxygen vacancies was 0.8 eV off."}, "notes": ["Charges from +1 to −1 were calculated, in a supercell of 96 atoms whose images lie 10.3 Å apart. There, at one mean-value k-point, away from Γ, VASP relaxed twelve defect structures with PBEsol, and then, with r²SCAN, the best at each charge that the defect held. A relaxation stops, often at its first step in the second functional, once it is predicted to gain under 4 meV more in the first or 8 meV in the second, and that gain is counted. One that runs out of steps may have up to 50 meV left. The size correction (after Kumagai and Oba) uses a static permittivity of 11.9 to 12.4 by axis. Of three sites it is on the one that is lowest at a charge of +1, by 0.35 and 0.38 eV in PBEsol. Its other charges were started only there, and on another site its levels may differ.", "Cl₂ and O₂ are taken as no richer than at 1000 K and 1 bar, and all else is at 0 K.", "The remaining notes are on the crystal's structure and ground state.", "The gap in r²SCAN is typically 20 to 30% too narrow, by our tests."], "caution": "Some of these results are doubtful; see the notes after them.", "structure": {"cell": {"a": 2.987, "c": 8.439}, "sites": [["Mg", "1a", 0, 0, 0], ["Mg", "2h", 0.5, 0.5, 0.2505], ["Zn", "1b", 0, 0, 0.5], ["O", "1c", 0.5, 0.5, 0], ["O", "1d", 0.5, 0.5, 0.5], ["O", "2g", 0, 0, 0.2476]], "relaxed_in": "r²SCAN", "starting_structure": "a calculated one from the Alexandria database"}, "values": {"host_band_gap_eV": 4.52, "stable_charges": [1, 0], "transition_levels": [{"charges": "+1/0", "above_valence_band_eV": 4.49, "below_conduction_band_eV": 0.03, "kind": "shallow donor"}], "formation_energy_with_fermi_level_at_valence_band_top_eV": {"+1": 0.18, "0": 4.68}, "formation_energy_with_fermi_level_in_mid_gap_eV": 2.45, "growth_for_these_energies": {"favours_the_defect": "most", "chemical_potentials_from_elements_at_0_K_eV": {"Cl": -2.07, "O": -3.27}, "in_equilibrium_with": ["the phases into which the crystal would decompose, in its place", "elemental Zn", "solid ZnO from the Materials Project", "solid ZnCl₂ from the Materials Project"]}}, "ground_state": {"method": "r²SCAN", "program": "our DFT code", "energy_above_hull_meV_per_atom": 24, "magnetic_order": "none"}, "notes_on_the_results": {"notes": ["Aligned by the mean electrostatic potential, HSE06's valence-band top lies 1.00 eV below r²SCAN's, and its conduction-band bottom 0.18 eV above r²SCAN's, whose gap is 3.35 eV with the supercell's settings. Unless it is said below, a deep level stays put while those edges move, so its depth changes by that edge's shift.", "The level (+1/0) is shallow: no deeper state of its electron was found by a search that began in PBEsol, and a hydrogen-like model with a calculated band mass of 0.35 free-electron masses binds it by roughly 0.032 eV.", "At a charge of +1, it has 4 Zn at 2.32 Å and 2 Mg at 2.33 Å, where O had 2 Mg at 2.11 Å and 4 Zn at 2.11 Å.", "These energies put the crystal 24 meV per atom above its competing phases of other formulas, which is within the functional's error, so it is taken as level with them, which narrows the chemical potentials' range or fixes them.", "At a charge of −1 the extra electrons spread widely from each of the search's usual starting structures that settled in PBEsol, whose conduction band lies too low. So four distorted starting structures were relaxed again at a k-point where that band lies 0.56 eV higher. None gave a settled structure with those electrons localised in the gap. A DX centre isn't ruled out.", "Only the nearest neighbours are listed, so longer bonds may be left out. HSE06 often makes so wide a gap too narrow, by a few tenths of an eV or, in the widest, by over 2 eV, so levels may lie further from one edge or both than is given, and one just inside the true gap may be missed. The edges' error also passes into the formation energies of charged states, and of those with a shallow or localised carrier.", "Another form of this crystal is 2 meV per atom lower, so this one may be unstable to a distortion that this supercell can't hold."]}, "run_times": {"this_property": ["Our DFT code, r²SCAN single point (8 atoms, 128 k-points): 5 s on 4 vCPUs (AMD EPYC).", "Our DFT code, HSE06 single point with band energies (8 atoms, 147 k-points, bands at 3 k-points): 23 s on 16 vCPUs (AMD EPYC).", "Our DFT code, r²SCAN single point with band energies (8 atoms, 288 k-points, bands at 4 k-points): 7 s on 4 vCPUs (AMD EPYC).", "Our DFT code, r²SCAN DFPT Γ-point phonons, permittivity and Born charges with their ground state (8 atoms, 128 k-points, further k-points of its own for the field's response): 21 s on 4 vCPUs (AMD EPYC).", "pydefect, finite-size charge corrections, 11 runs: 2 to 3 s each on 4 vCPUs (AMD EPYC), summing to 25 s.", "Its runs, timed or not, include those on the perfect crystal, and any on an element, but not those behind its hull of competing phases."]}}